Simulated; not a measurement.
{"formula": "NbW2Si6", "space_group": "C222", "property": "plasma frequency and Fermi velocity", "method": {"name": "r²SCAN", "program": "The DFT code and BoltzTraP2 26.3.1", "known_error": "In our tests on 28 metals, its plasma frequencies missed the measured ones by 13% in the median and were mostly too high, most of all in the magnets Fe and FeSn, at 1.7 and 2.6 times the measured."}, "notes": ["BoltzTraP2 interpolated the bands from 285 irreducible k-points. The sums over the Fermi surface are at 300 K, without spin–orbit coupling. The plasma frequency is Drude's, unscreened. All electrons are taken to have one mean free path λ, which isn't calculated. Correlations that make electrons heavier are left out."], "values": {"plasma_frequency_eV": 2.94, "rms_fermi_velocity_1e5_m_per_s": 4.59, "resistivity_times_mean_free_path_1e-16_ohm_m2": 27.4, "lowest_plasma_frequency_eV": 2.24, "highest_plasma_frequency_eV": 3.96, "resistivity_times_mean_free_path_along_best_axis_1e-16_ohm_m2": 14.8, "resistivity_times_mean_free_path_along_worst_axis_1e-16_ohm_m2": 48.9}, "structure": {"cell": {"a": 4.682, "b": 8.051, "c": 6.541}, "sites": [["Nb", "2a", 0, 0, 0], ["W", "4k", 0.25, 0.25, 0.6647], ["Si", "4g", 0, 0.3383, 0], ["Si", "8l", 0.2424, 0.4186, 0.3343]], "relaxed_in": "r²SCAN", "starting_structure": "a calculated one from the Alexandria database"}, "ground_state": {"method": "r²SCAN", "program": "dft", "energy_above_hull_meV_per_atom": 45, "magnetic_order": "none"}, "notes_on_the_results": {"notes": ["The plasma frequency is 3.96 eV along c, 2.28 along b and 2.24 along a, with a root mean square of 2.94. On their own k-mesh, these sums have 0.21 states per eV and atom at the Fermi level.", "The resistivity times λ is 14.8 × 10⁻¹⁶ Ω m² along c, 46.6 along b and 48.9 along a, with a harmonic mean of 27.4."]}, "run_times": {"this_property": ["r²SCAN single point with band energies (9 atoms, 360 k-points, bands at 111 k-points): 22 s on 4 vCPUs (AMD EPYC).", "r²SCAN single point with band energies, 2 runs (9 atoms, 360 k-points): 12 s (bands at 285 k-points) and 16 s (bands at 320 k-points) on 16 vCPUs (AMD EPYC).", "BoltzTraP2, band interpolation and Boltzmann transport, 2 runs (9 atoms, 2 bands): 4 s (111 irreducible k-points) and 5 s (285 irreducible k-points) on 4 vCPUs (AMD EPYC).", "Together these used 9.5 vCPU-minutes."]}}